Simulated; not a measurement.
{"formula": "NaBeSb", "space_group": "P6_3/mmc", "property": "Seebeck coefficient against doping and temperature", "of": {"carriers": "electrons"}, "method": {"name": "Boltzmann equation at a constant relaxation time, on r²SCAN's bands with spin–orbit coupling", "program": "Our DFT code and BoltzTraP2 26.3.1", "known_error": "In our only tests with gaps over 1 eV in r²SCAN, on three oxides and TiCoSb, whose gaps reach 2.2 eV, it fell short of all 14 measured coefficients, typically by a third. Our checks add no k-points between the lines that a note describes, so a value can occasionally be off by several times what they show, above all where many bands cross near an edge, as in a supercell."}, "notes": ["Each mass is that of one parabolic band with as many electrons and the same conductivity or Seebeck coefficient. Those are of the electrons alone, and count the undoped crystal's own among them.", "The values without an axis are for grains of all orientations side by side.", "While one sign of carrier conducts, the coefficient depends on how the relaxation time changes with energy, and not on its length. The second set of values has scattering in proportion to the density of states, which in doped crystals missed measurements by more, nearly always falling short, and sometimes had the wrong sign.", "Doping only moves the Fermi level in the static crystal's bands, which is crude at 10²¹ per cm³. Phonon drag and polarons are left out, and whether the crystal can be so doped or so heated isn't calculated.", "The remaining notes are on the crystal's structure and ground state.", "The gap in r²SCAN is typically 20 to 30% too narrow, by our tests.", "With spin–orbit coupling a gap in r²SCAN is usually too narrow, so it needn't be nearer the real one than the gap without."], "caution": "Some of these results are doubtful; see the notes after them.", "values": {"net_doping_per_cm3": [1e+18, 1e+19, 1e+20, 1e+21], "seebeck_coefficient_microvolt_per_K": {"300 K": [-590, -392, -204, -76], "600 K": [-692, -494, -300, -131], "900 K": [-623, -546, -351, -165]}, "seebeck_coefficient_with_scattering_by_density_of_states_microvolt_per_K": {"300 K": [-534, -337, null, -41], "600 K": [-630, -433, -241, -97], "900 K": [null, -492, -306, -144]}, "seebeck_coefficient_by_axis_microvolt_per_K": {"a": {"300 K": [-594, -397, -210, -76], "600 K": [-696, -498, -304, -131], "900 K": [-568, -548, -353, -166]}, "c": {"300 K": [null, null, null, null], "600 K": [null, null, null, null], "900 K": [null, null, null, -164]}}, "conductivity_over_relaxation_time_1e18_per_ohm_m_s": {"300 K": [null, null, 5.4, 47], "600 K": [0.05, 0.5, 5.0, 47], "900 K": [0.055, 0.48, 4.7, 45]}, "conductivity_over_relaxation_time_by_axis_1e18_per_ohm_m_s": {"a": {"300 K": [0.049, 0.49, 4.9, 46], "600 K": [0.047, 0.47, 4.7, 45], "900 K": [0.054, 0.45, 4.5, 44]}, "c": {"300 K": [null, null, null, null], "600 K": [null, null, null, null], "900 K": [null, null, null, 49]}}, "undoped_seebeck_coefficient_microvolt_per_K": {"600 K": null, "900 K": null}, "undoped_seebeck_coefficient_with_scattering_by_density_of_states_microvolt_per_K": {"600 K": 753, "900 K": 496}, "undoped_seebeck_coefficient_by_axis_microvolt_per_K": {"a": {"600 K": 365, "900 K": 222}, "c": {"600 K": null, "900 K": -748}}, "undoped_conductivity_over_relaxation_time_1e18_per_ohm_m_s": {"600 K": 0.00059, "900 K": 0.029}, "undoped_conductivity_over_relaxation_time_by_axis_1e18_per_ohm_m_s": {"a": {"600 K": 0.00075, "900 K": 0.037}, "c": {"600 K": null, "900 K": 0.014}}, "undoped_carriers_of_each_sign_per_cm3": {"600 K": 4600000000000000.0, "900 K": 2.5e+17}, "fermi_level_above_the_conduction_band_bottom_eV": {"300 K": [-0.11, -0.05, 0.02, 0.15], "600 K": [-0.28, -0.16, -0.04, 0.13], "900 K": [-0.47, -0.3, -0.12, 0.11]}, "conductivity_mass_in_electron_masses": {"300 K": [null, null, 0.52, 0.6], "600 K": [0.56, 0.56, 0.57, 0.6], "900 K": [0.59, 0.59, 0.59, 0.62]}, "seebeck_mass_in_electron_masses": {"300 K": [2.1, 2.1, 2.1, 2.6], "600 K": [2.3, 2.3, 2.4, 2.5], "900 K": [2.4, 2.4, 2.4, 2.3]}, "highest_power_factor_over_relaxation_time_1e10_W_per_m_K2_s": {"300 K": null, "600 K": 80, "900 K": 120}, "doping_at_that_power_factor_per_cm3": {"300 K": null, "600 K": 1e+21, "900 K": 1e+21}, "seebeck_coefficient_at_that_power_factor_microvolt_per_K": {"300 K": null, "600 K": -133, "900 K": -165}, "with_a_coefficient_of_at_least_100_microvolt_per_K": {"highest_power_factor_over_relaxation_time_1e10_W_per_m_K2_s": {"300 K": null}, "doping_at_that_power_factor_per_cm3": {"300 K": null}, "seebeck_coefficient_at_that_power_factor_microvolt_per_K": {"300 K": null}}, "gap_of_these_bands_eV": 1.02}, "structure": {"cell": {"a": 4.153, "c": 9.283}, "sites": [["Na", "2a", 0, 0, 0], ["Be", "2c", "1/3", "2/3", 0.25], ["Sb", "2d", "1/3", "2/3", 0.75]], "relaxed_in": "r²SCAN", "starting_structure": "a measured one from the Crystallography Open Database"}, "ground_state": {"method": "r²SCAN", "program": "our DFT code", "energy_above_hull_meV_per_atom": 3, "magnetic_order": "none"}, "notes_on_the_results": {"notes": ["The undoped crystal's own electrons and holes change the coefficient by 10 μV/K or more up to 10¹⁸ per cm³ at 900 K, and the second set's often at heavier doping and lower temperature too. Those values hang on the gap, and on giving electrons and holes the same relaxation time. r²SCAN usually makes a gap too narrow. HSE06 gives these bands a gap of 1.27 eV.", "The bands have a gap of 1.02 eV, against a gap of 1.21 eV without spin–orbit coupling.", "Within 0.3 eV of their bottom, the conduction bands have minima at a point near k = (0.5, 0, 0.27) (6 valleys). Here k is in the reciprocal axes of the conventional cell. Valleys with a barrier of under 15 meV between them count as one. Where two bands cross, the interpolation can make the crossing look like a valley.", "The sums count the calculated bands' states within 1.2 eV of the band edges, with BoltzTraP2's limit on the Fermi function's argument (fd._FD_XMAX) set to 60. For the second set, our script finds the mean squared velocity at each energy in bins of 0.005 meV, on up to eight randomly shifted k-meshes.", "BoltzTraP2 interpolated the bands from 848 k-points that symmetry leaves distinct, and misses further points near the edges by about 1 meV. The crystal's lattice planes lie up to 9.3 Å apart, so each k-point near a band edge was put on a line of 16 across the zone, at right angles to those planes. As a check, the sums were repeated with lines of half as many, and with a Fourier series that is smoother from one line to the next, each time with other random shifts. That changes the given tables of Seebeck coefficients and conductivities by 5% or less, with a coefficient's size taken as at least 86 μV/K and at most 500. Any that it changes by over 5%, or doesn't give, is null, as is an axis's coefficient wherever its conductivity is. So is any mass or power factor that rests on one, or itself changes by over 10%, or whose best doping isn't settled.", "The undoped values hang on the gap, and the coefficient above all on the assumption that electrons and holes have the same relaxation time. At 600 K they hold only for a perfect crystal, since a real one's defects can outnumber so few carriers. At 300 K so few carriers cross the gap that they aren't given.", "The highest power factor is sought among the dopings of 10¹⁷ to 10²¹ per cm³ that give the coefficient the carriers' own sign, and leave the Fermi level within 0.5 eV of the gap. At 900 K it is still rising at one of those limits.", "The remaining notes are on the crystal's structure and ground state.", "Only estimates put some other structures of this formula higher, so one may still be lower. They rest partly on a stored DFT result in VASP's r²SCAN+D3, shifted by a fit to the scale of our DFT code's r²SCAN, and partly on a structure that a learned potential relaxed, and DFT didn't."]}, "run_times": {"this_property": ["Our DFT code, r²SCAN+SOC single point with band energies, 4 runs (6 atoms, 108 k-points): from 5 s (bands at 42 k-points) to 12 s (bands at 169 k-points) on 16 vCPUs (AMD EPYC), summing to 32 s.", "Our DFT code, r²SCAN+SOC single point with band energies, 3 runs (6 atoms, 108 k-points): from 64 s to 80 s (both of those: bands at 175 k-points) on 4 vCPUs (Intel Xeon), summing to 3.5 min.", "BoltzTraP2, band interpolation and Boltzmann transport, 3 runs (6 atoms, 6 bands): from 25 s to 40 s (both of those: 848 irreducible k-points) on 4 vCPUs (AMD EPYC), summing to 1.7 min.", "BoltzTraP2, band interpolation and search for valleys (6 atoms, 6 bands, 330 irreducible k-points): 16 s on 4 vCPUs (AMD EPYC).", "Together these used 31 vCPU-minutes."]}}